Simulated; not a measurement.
{"formula": "Ca3PtIn3Sn2", "space_group": "P-62m", "property": "relaxed structure and formation energy", "method": {"name": "r²SCAN", "program": "dft", "known_error": "On alloys and other crystals with few anions or none in our tests, it missed measured formation enthalpies by 0.05 eV per atom and volumes by 1.5% on average. Its competing phases and elements may have used any of our builds. Put on one zero, their energies agreed within 0.13 meV per atom in nine of ten, but about one magnetic run in fifty ended in another state."}, "notes": ["A learned potential took the relaxation's first steps, and DFT finished it. No distortion of lower symmetry was looked for, except any that an order of spins or orbitals brings, so the crystal may be unstable against one.", "The values with spin–orbit coupling rest on a further run, with no atom moved. All the others leave it out.", "The hull is built from a list of measured and predicted phases of these elements, in the same method. Most of those were relaxed by a learned potential and then loosely by DFT, which in a few left the potential's cell as it was.", "In our tests the cohesive energies of 22 transition metals missed by 0.4 eV per atom on average, and a compound carries its elements' errors in proportion.", "The states at the Fermi level are averaged over about 0.1 eV.", "The formation energy is relative to fcc Ca, fcc Pt, tetragonal In and grey Sn.", "Our list of phases has no other structure of this formula, so none was compared.", "r²SCAN puts grey tin, the reference for Sn, about 0.1 eV per atom too far below white tin, the metal (against the real difference in Mehl et al., arXiv:2010.07168). So a metal's formation energy can be about 0.1 eV too high for each Sn atom, as our fit to measured intermetallics also finds, with a wide scatter. That changes its energy above the hull only where elemental Sn is a competing phase."], "structure": {"cell": {"a": 7.605, "c": 4.522}, "sites": [["Ca", "3f", 0.4023, 0, 0], ["Pt", "1a", 0, 0, 0], ["In", "3g", 0.7653, 0, 0.5], ["Sn", "2d", "1/3", "2/3", 0.5]], "relaxed_in": "r²SCAN", "before_relaxation": {"source": "a calculated one from the Alexandria database", "space_group": "P-62m", "cell": {"a": 7.648, "c": 4.55}, "sites": [["Ca", "3f", 0.4025, 0, 0], ["Pt", "1a", 0, 0, 0], ["In", "3g", 0.7648, 0, 0.5], ["Sn", "2d", "1/3", "2/3", 0.5]]}}, "values": {"formation_energy_eV_per_atom": -0.739, "energy_above_hull_meV_per_atom": 0, "cohesive_energy_eV_per_atom": 3.59, "band_gap_eV": 0.0, "states_at_fermi_level_per_eV_per_atom": 0.26, "unenhanced_sommerfeld_coefficient_mJ_per_K2_per_mol_of_atoms": 0.61, "density_g_per_cm3": 6.58, "volume_Å3_per_atom": 25.16, "magnetic_order": "none", "formation_energy_with_spin_orbit_eV_per_atom": -0.737, "band_gap_with_spin_orbit_eV": 0.0, "states_at_fermi_level_with_spin_orbit_per_eV_per_atom": 0.26, "dimensions_of_bonding": 3, "is_polar": false, "nearest_neighbours_Å": {"Pt–In": 2.88, "In–Sn": 2.98, "Ca–Pt": 3.06}, "neighbours": {"Ca": "1 Pt at 3.06 Å, 4 Sn at 3.24 Å and 6 In (4 at 3.49 and 2 at 3.57 Å)", "Pt": "6 In at 2.88 Å and 3 Ca at 3.06 Å", "In": "2 Pt at 2.88 Å, 2 Sn at 2.98 Å, 2 In at 3.09 Å and 6 Ca (4 at 3.49 and 2 at 3.57 Å)", "Sn": "3 In at 2.98 Å and 6 Ca at 3.24 Å"}, "lowest_mixture_of_other_formulas": [{"formula": "CaPtInSn", "space_group": "Cmc2_1", "share_of_atoms": 0.444, "formation_energy_eV_per_atom": -0.817, "structure_is_from": "OQMD"}, {"formula": "CaIn2", "space_group": "P6_3/mmc", "share_of_atoms": 0.333, "formation_energy_eV_per_atom": -0.594, "structure_is_from": "the Materials Project"}, {"formula": "CaSn", "space_group": "Cmcm", "share_of_atoms": 0.222, "formation_energy_eV_per_atom": -0.75, "structure_is_from": "the Materials Project"}], "energy_above_that_mixture_meV_per_atom": -11}, "notes_on_the_results": {"notes": ["The relaxed crystal is itself among the listed phases, one from Alexandria.", "No moments survive from a start with parallel spins."]}, "run_times": {"relaxation_and_ground_state": ["The learned potential PET-MAD, first guess at the structure, which DFT may not use (9 atoms): 13 s on 4 vCPUs (AMD EPYC).", "r²SCAN single point, 4 runs (9 atoms): from 12 s (200 k-points, light settings) to 27 s (539 k-points) on 4 vCPUs (AMD EPYC), summing to 74 s.", "r²SCAN relaxation (9 atoms, 200 k-points, 4 steps): 23 s on 4 vCPUs (AMD EPYC).", "r²SCAN single point with band energies (9 atoms, 225 k-points, bands at 116 k-points): 14 s on 16 vCPUs (AMD EPYC).", "r²SCAN single point with density of states (9 atoms, 112 k-points, 896-point k-mesh for the density of states): 32 s on 4 vCPUs (AMD EPYC).", "r²SCAN+SOC single point with density of states (9 atoms, 112 k-points, 896-point k-mesh for the density of states): 24 s on 16 vCPUs (AMD EPYC).", "Together these used 20 vCPU-minutes."]}}